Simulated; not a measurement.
{"formula": "SrLaAsSe", "space_group": "R3m", "property": "point defect", "of": {"defect": "As vacancy"}, "method": {"name": "r²SCAN+rVV10 supercell at one k-point, searched from several starting structures in PBEsol, corrected for its size, and set against HSE06's band edges", "program": "VASP 6.6.1, with our DFT code for the band edges and the permittivity, and pydefect 0.10.1 for the correction", "known_error": "Seven anion vacancies' levels were 0.6 eV from measured ones on average; formation energies were 0.5 eV off for Schottky and Frenkel pairs, nearly all in halides, and a like calculation of neutral oxygen vacancies was 0.8 eV off."}, "notes": ["Charges from +3 to +1 were calculated, in a supercell of 48 atoms whose images lie 11.7 Å apart. There, at one mean-value k-point, away from Γ, VASP relaxed six defect structures with PBEsol, and then, with r²SCAN+rVV10, the best at each charge that the defect held. A relaxation stops, often at its first step in the second functional, once it is predicted to gain under 4 meV more in the first or 8 meV in the second, and that gain is counted. One that runs out of steps may have up to 50 meV left. The size correction (after Kumagai and Oba) uses a static permittivity of 14.8 to 19.6 by axis.", "The remaining notes are on the crystal's structure and ground state.", "The gap in r²SCAN+rVV10 is typically 20 to 30% too narrow, by our tests."], "caution": "Some of these results are doubtful; see the notes after them.", "values": {"host_band_gap_eV": 1.36, "stable_charges": [3, 2, 1, 0], "further_charges_may_be_stable": true, "transition_levels": [{"charges": "+3/+2", "above_valence_band_eV": 0.25, "below_conduction_band_eV": 1.11}, {"charges": "+2/+1", "above_valence_band_eV": 1.23, "below_conduction_band_eV": 0.14}, {"charges": "+1/0", "above_valence_band_eV": 1.35, "below_conduction_band_eV": 0.02, "kind": "shallow donor"}], "formation_energy_with_fermi_level_at_valence_band_top_eV": {"+3": -1.98, "+2": -1.72, "+1": -0.5, "0": 0.85}, "formation_energy_with_fermi_level_in_mid_gap_eV": -0.36, "growth_for_these_energies": {"favours_the_defect": "most", "chemical_potentials_from_elements_at_0_K_eV": {"As": -3.23}, "in_equilibrium_with": ["the phases into which the crystal would decompose, in its place", "solid LaAs from the Materials Project", "solid SrSe from the Materials Project", "solid La₆As₅Se from Alexandria", "solid Sr₃LaAs₃ from Alexandria"]}, "opposite_growth": {"chemical_potentials_from_elements_at_0_K_eV": {"As": -0.09}, "in_equilibrium_with": ["the phases into which the crystal would decompose, in its place", "solid LaAs from the Materials Project", "solid LaAs₂ from the Materials Project"], "adds_to_formation_energy_eV": 3.14}, "unpaired_electrons": {"+3": 0, "+2": 1, "+1": 0}, "capture_of_a_carrier": {"charge_before": 3, "captures": "electron", "zero_phonon_line_eV": 1.11, "relaxation_energy_eV": 0.35, "mean_phonon_energy_meV": 16, "huang_rhys_factor": 21.6, "classical_barrier_to_nonradiative_capture_eV": 0.41, "emission_peak_if_radiative_eV": 0.76, "emission_width_at_300_K_eV": 0.32}}, "structure": {"cell": {"a": 4.402, "c": 21.583}, "sites": [["Sr", "3a", 0, 0, 0], ["La", "3a", 0, 0, 0.4933], ["As", "3a", 0, 0, 0.753], ["Se", "3a", 0, 0, 0.2456]], "relaxed_in": "r²SCAN+rVV10", "starting_structure": "a calculated one from the Alexandria database"}, "ground_state": {"method": "r²SCAN+rVV10", "program": "our DFT code", "energy_above_hull_meV_per_atom": 65, "magnetic_order": "none"}, "notes_on_the_results": {"notes": ["Aligned by the mean electrostatic potential, HSE06's valence-band top lies 0.18 eV below r²SCAN+rVV10's, and its conduction-band bottom 0.08 eV above r²SCAN+rVV10's, whose gap is 1.10 eV with the supercell's settings. Unless it is said below, a deep level stays put while those edges move, so its depth changes by that edge's shift.", "The level (+1/0) is shallow: no supercell had that charge, and a hydrogen-like model with a calculated band mass of 0.36 free-electron masses binds it by roughly 0.016 eV.", "At a charge of +3, its 3 nearest La (at first 3.00 Å away) move about 0.25 Å outwards, and its 3 nearest Sr (at first 3.15 Å away) move about 0.2 Å outwards. At a charge of +2, with one unpaired electron and 54% of the atoms' spin on three La, its 3 nearest La (at first 3.00 Å away) move about 0.15 Å outwards, and its 3 nearest Sr (at first 3.15 Å away) move about 0.1 Å outwards. At a charge of +1, its 3 nearest La (at first 3.00 Å away) move about 0.05 Å outwards, and its 3 nearest Sr (at first 3.15 Å away) move by under 0.05 Å on average.", "These energies put the crystal 65 meV per atom above its competing phases of other formulas, so it is taken as level with them, which narrows the chemical potentials' range or fixes them.", "At a charge of +3 the defect can capture an electron from the conduction-band bottom, which frees 1.11 eV. The atoms then move, by 3.3 amu^½ Å in mass-weighted distance, and give 0.35 eV to phonons, so the emission peaks at 0.76 eV. Of that relaxation, 0.14 eV is the correction for the cell's size, mostly for the ions' polarisation beyond it. The motion and its forces are only those within the cell. By the forces that set off that motion, the phonons' mean energy is 16 meV, and so the Huang–Rhys factor is 22. That makes the band 0.18 eV wide at half its height in the cold, and 0.32 eV at 300 K. The two states' parabolas cross 0.41 eV up, which is the classical barrier to capture without light. Any error in HSE06's gap passes into these energies. Stiff modes rule the phonons' mean energy, so the Huang–Rhys factor is a lower bound. In our tests in GaN, this method's emission peaks were 0.15 to 0.9 eV too low.", "Much of the conduction-band bottom lies on La, whose 4f levels r²SCAN+rVV10 misplaces, so the defect's levels are less sure than usual. No run was made at a charge of 0, so a deeper state there isn't ruled out. No run was made at a negative charge, since the search stops where PBEsol shows no level of the defect's own for more electrons, so such a state isn't ruled out. That near the valence-band top, and at so high a charge, (+3/+2) may not lie in the gap at all, given the error of the correction for the cell's size. No search was made for a distortion that traps its electron on the host's atoms, and one so light is taken to stay free.", "With the Fermi level at the valence-band top, Se on As's site and a distant vacancy of Se together cost 0.8 eV less, so there this vacancy may turn into such a pair.", "With the Fermi level less than 0.86 eV above the valence-band top its energy is below zero, so it would form until it had pushed the Fermi level back. No growth is in equilibrium with so unstable a crystal. Its own atoms' chemical potentials are on average 0.07 eV higher than those that are used, and one element's may be many times that, which would shift the formation energies, but not the levels."]}, "run_times": {"this_property": ["Our DFT code, r²SCAN single point, 2 runs (4 atoms): 5 s (108 k-points) and 9 s (338 k-points) on 4 vCPUs (AMD EPYC).", "Our DFT code, r²SCAN single point with band energies, 3 runs (4 atoms): from 5 s (108 k-points, bands at 8 k-points) to 11 s (108 k-points, bands at 69 k-points) on 4 vCPUs (AMD EPYC), summing to 24 s.", "Our DFT code, HSE06 single point (4 atoms, 108 k-points): 16 s on 16 vCPUs (AMD EPYC).", "Our DFT code, r²SCAN DFPT Γ-point phonons, permittivity and Born charges with their ground state (4 atoms, 196 k-points, further k-points of its own for the field's response): 23 s on 16 vCPUs (AMD EPYC).", "pydefect, finite-size charge corrections, 11 runs: 2 to 3 s each on 4 vCPUs, summing to 30 s.", "Its runs, timed or not, include those on the perfect crystal, and any on an element, but not those behind its hull of competing phases."]}}